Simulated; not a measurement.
{"formula": "Zn3Sn", "space_group": "P-1", "property": "optical response and colour of a metal", "method": {"name": "r²SCAN", "program": "dft", "known_error": "In our tests on 21 metals, its reflectance near 633 nm missed the measured one by 4 percentage points in the median, but by 19 to 28 in copper, TiN and AuAl₂, and in an earlier test by 38 in VN."}, "notes": ["The spectrum is that of independent particles, without local fields or spin–orbit coupling. The free electrons' damping isn't calculated, but taken as 0.1 eV. The transitions between bands are smeared by 0.1 eV, and their lifetimes, which would smooth peaks and dips, are left out.", "A reflectance is a flat surface's at normal incidence, and the colour is that of its mirror reflection in daylight. They and ε are means over polarisations. The film is free-standing and has that mean ε, and the sunlight is AM1.5G. The sphere is far smaller than the wavelength, and a value for a range is a mean over photon energy. The dip is the lowest clear local minimum from 390 to 750 nm, and its place is only rough.", "The lowest plasmon is taken as the first energy at which ε₁ rises through zero with an ε₂ under 2, or under 5 if that zero is sharp. The strongest peak of energy loss can lie far higher. Over 8 eV ε₁ often grazes zero, so the plasmon can be many eV wide, and another zero could have counted. Its energy hasn't been tested against measurement.", "The remaining notes are on the crystal's structure and ground state.", "r²SCAN puts grey tin, the reference for Sn, about 0.1 eV per atom too far below white tin, the metal (against the real difference in Mehl et al., arXiv:2010.07168). So a metal's formation energy can be about 0.1 eV too high for each Sn atom, as our fit to measured intermetallics also finds, with a wide scatter. That changes its energy above the hull only where elemental Sn is a competing phase."], "caution": "The crystal's structure or ground state is in some doubt; see the notes after the results.", "values": {"unscreened_plasma_energy_of_free_electrons_eV": 5.46, "least_unscreened_plasma_energy_over_polarisations_eV": 3.8, "polarisation_of_plasmon_and_onset": "in the direction in which the crystal conducts best", "lowest_plasmon_eV": 12.54, "interband_onset_eV": null, "reflectance_percent": {"450 nm": 70, "550 nm": 68, "633 nm": 68, "650 nm": 68}, "permittivity_at_633_nm": {"ε1": -9.2, "ε2": 32}, "dip_in_reflectance": {"wavelength_nm": 580, "reflectance_percent": 67}, "interband_ε2": {"0.5 eV": 72, "0.75 eV": 55, "1 eV": 54, "1.25 eV": 47, "1.5 eV": 40, "2 eV": 32, "3 eV": 19, "5 eV": 3.2}, "plasmonic_quality_−ε1/ε2_at_633_nm": 0.28, "colour_CIELAB": {"L*": 86, "a*": 0, "b*": -2, "C*": 2}, "sunlight_absorbed_by_an_opaque_piece_percent": 30, "daylight_through_a_10_nm_film_percent": 12, "width_of_hyperbolic_range_eV": 0.0, "absorption_of_a_small_sphere_in_water_um2_per_um3": {"400 to 700 nm": 8.3, "700 to 1350 nm": 3.0}, "mean_interband_ε2_from_800_to_2500_nm": 52}, "structure": {"cell": {"a": 4.467, "b": 5.061, "c": 7.079, "alpha": 92.93, "beta": 104.86, "gamma": 91.79}, "sites": [["Zn", "2i", 0.1333, 0.1424, 0.1653], ["Zn", "2i", 0.3728, 0.1426, 0.8582], ["Zn", "2i", 0.3333, 0.6316, 0.7665], ["Sn", "2i", 0.2224, 0.6675, 0.3566]], "relaxed_in": "r²SCAN", "starting_structure": "a calculated one from the Alexandria database"}, "ground_state": {"method": "r²SCAN", "program": "dft", "energy_above_hull_meV_per_atom": 78, "magnetic_order": "none"}, "notes_on_the_results": {"notes": ["The free electrons' plasma energy is 5.46 eV (6.7 at 52° from a, 5.5 at 38° from a and 3.8 at 38° from b). The plasmon is given for light polarised in the direction in which the crystal conducts best. With the transitions between bands, the lowest plasmon lies at 12.54 eV, where that polarisation's ε₁ rises through zero and ε₂, with the free electrons' part, is 0.54.", "For light polarised in the direction in which the crystal conducts best, the ε₂ of the transitions between bands is already over 1 at 0.3 eV, the lowest energy that is looked at, so no onset is given. A clear window, in which it stays under 1 just above the plasmon, is looked for only where the plasmon lies under 5 eV.", "At 633 nm, by axis, ε is −21 + 32i at 44° from a, −12 + 29i at 34° from c and 5.7 + 36i at 32° from b. Depending on the polarisation, the reflectance runs from 61 to 72%, a contrast of 12 points by the unrounded values.", "The absorption of a small sphere of it in water has no strong, clear peak between 0.5 and 5 eV, but rises to 71 μm² per μm³ by 5 eV. The sphere's plasmon needs ε₁ near −3.5 and a small ε₂.", "From 0.54 eV to 2.26 eV, ε₁ is negative for one polarisation and positive for another. But to count as hyperbolic it has to be larger in size than ε₂ in both, and no such range is 0.05 eV wide. Within that stretch it comes nearest at 0.96 eV, where ε is −36 + 62i at 42° from a and 14 + 47i at 31° from b.", "The remaining notes are on the crystal's structure and ground state.", "The crystal's relaxation moved far from the starting structure."]}, "run_times": {"this_property": ["r²SCAN single point with independent-particle optics (8 atoms, 400 k-points, 200-point k-mesh for the optics, 96 bands, k·p interpolation between the k-points): 47 s on 16 vCPUs (AMD EPYC)."]}}